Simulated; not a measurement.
{"formula": "Ge(SO3)2", "space_group": "P2_1/c", "property": "point defect", "of": {"defect": "Dy on Ge's site"}, "method": {"name": "r²SCAN supercell at one k-point, searched from several starting structures in PBEsol, corrected for its size, and set against HSE06's band edges, with the 4f electrons of Dy held in the core, as many as Dy³⁺ has", "program": "VASP 6.6.1, with our DFT code for the band edges and the permittivity, and pydefect 0.10.1 for the correction", "known_error": "This sort of defect wasn't checked systematically, but donors' levels deeper than 0.1 eV were 0.4 eV from measured ones on average, and anion vacancies' 0.6 eV; any level at which the 4f shell of Dy gains or loses an electron is missing, and so is any charge that needs one; formation energies were 0.5 eV off for Schottky and Frenkel pairs, nearly all in halides, and a like calculation of neutral oxygen vacancies was 0.8 eV off."}, "notes": ["Charges from +3 to −1 were calculated, in a supercell of 72 atoms whose images lie 9.8 Å apart. There, at one mean-value k-point, away from Γ, VASP relaxed 17 defect structures with PBEsol, and then, with r²SCAN, the best at each charge that the defect held. A relaxation stops, often at its first step in the second functional, once it is predicted to gain under 4 meV more in the first or 8 meV in the second, and that gain is counted. One that runs out of steps may have up to 50 meV left. The size correction (after Kumagai and Oba) uses a static permittivity of 6.0 to 8.7 by axis.", "The 4f electrons of Dy are held in the core, so any band edge, level or trapping that they would bring is left out.", "O₂ is taken as no richer than at 1000 K and 1 bar, and all else is at 0 K.", "The remaining notes are on the crystal's structure and ground state.", "The gap in r²SCAN is typically 20 to 30% too narrow, by our tests."], "caution": "Some of these results are doubtful; see the notes after them.", "structure": {"cell": {"a": 4.907, "b": 6.643, "c": 8.67, "beta": 123.88}, "sites": [["Ge", "2a", 0, 0, 0], ["S", "4e", 0.32, 0.1866, 0.8086], ["O", "4e", 0.206, 0.0934, 0.2457], ["O", "4e", 0.2771, 0.1717, 0.9733], ["O", "4e", 0.3035, 0.7152, 0.5857]], "relaxed_in": "r²SCAN", "starting_structure": "a guess, made by putting other elements into another crystal's structure, and relaxing or resizing it with learned potentials"}, "values": {"host_band_gap_eV": 5.07, "stable_charges": [1, 0, -1], "further_charges_may_be_stable": true, "transition_levels": [{"charges": "+1/0", "above_valence_band_eV": 1.32, "below_conduction_band_eV": 3.75}, {"charges": "0/-1", "above_valence_band_eV": 2.3, "below_conduction_band_eV": 2.77}], "formation_energy_with_fermi_level_at_valence_band_top_eV": {"+1": 1.91, "0": 3.23, "-1": 5.52}, "formation_energy_with_fermi_level_in_mid_gap_eV": 2.99, "growth_for_these_energies": {"favours_the_defect": "most", "chemical_potentials_from_elements_at_0_K_eV": {"Dy": -10.03, "Ge": -2.19}, "in_equilibrium_with": ["the phases into which the crystal would decompose, in its place", "elemental S", "solid GeO₂ from the Materials Project", "solid Ge(SO₄)₂ from our own calculations", "solid Dy₂(SO₄)₃ from the Materials Project"]}, "unpaired_electrons_outside_4f_shells": {"+1": 0, "0": 1, "-1": 0}, "capture_of_a_carrier": {"charge_before": 0, "captures": "electron", "zero_phonon_line_eV": 2.77, "relaxation_energy_eV": 1.7, "mean_phonon_energy_meV": null, "huang_rhys_factor": null, "classical_barrier_to_nonradiative_capture_eV": null, "emission_peak_if_radiative_eV": 1.07, "emission_width_at_300_K_eV": 0.85}}, "ground_state": {"method": "r²SCAN", "program": "our DFT code", "energy_above_hull_meV_per_atom": 32, "magnetic_order": "none"}, "notes_on_the_results": {"notes": ["Aligned by the mean electrostatic potential, HSE06's valence-band top lies 0.72 eV below r²SCAN's, and its conduction-band bottom 0.35 eV above r²SCAN's, whose gap is 4.00 eV with the supercell's settings. Unless it is said below, a deep level stays put while those edges move, so its depth changes by that edge's shift.", "At a charge of −1, it has 6 O at 2.20 Å, where Ge had 6 O at 1.89 Å. At a charge of 0, with one unpaired electron and 71% of the atoms' spin on one S and one O, it has 6 O at 2.17 to 2.38 Å, where Ge had 6 O at 1.89 Å, and lies 0.3 Å off the site, and one O atom has moved 2.2 Å off its site. At a charge of +1, it has 7 O at 2.20 to 2.55 Å, where Ge had 6 O at 1.89 Å, and lies 0.3 Å off the site, and one O atom has moved 2.2 Å off its site. At a charge of +2, with one unpaired electron and 91% of the atoms' spin on one S and three O, it has 7 O at 2.19 to 2.50 Å, where Ge had 6 O at 1.89 Å, and lies 0.4 Å off the site, and one O atom has moved 2.3 Å off its site.", "These energies put the crystal 32 meV per atom above its competing phases of other formulas, so it is taken as level with them, which narrows the chemical potentials' range or fixes them.", "At a charge of 0 the defect can capture an electron from the conduction-band bottom, which frees 2.77 eV. The atoms then rearrange, by 10.7 amu^½ Å in mass-weighted distance, and give 1.70 eV to phonons, so the emission peaks at 1.07 eV. Of that relaxation, 0.35 eV is the correction for the cell's size, mostly for the ions' polarisation beyond it. The motion and its forces are only those within the cell. An atom moves by 1.5 Å or more, so that distance is too long if a like site lies nearer. By the forces that set off that motion, the phonons' mean energy is 65 meV, and so the Huang–Rhys factor is 26. That makes the band 0.78 eV wide at half its height in the cold, and 0.85 eV at 300 K. The two states' parabolas cross 0.17 eV up, which is the classical barrier to capture without light. Any error in HSE06's gap passes into these energies. One pair of parabolas doesn't describe so long a move, so the phonons' energy, the Huang–Rhys factor and the barrier can't be trusted. This isn't the light of a transition within Dy's own d or f shells, which wasn't calculated. The electron is taken from its band's edge, though by this method it first traps itself in this crystal, by 0.48 eV, which would lower the zero-phonon line by as much. In our tests in GaN, this method's emission peaks were 0.15 to 0.9 eV too low.", "At a charge of +2 the last hole lies on the host, is repelled by the defect, and is bound by less than the valence-band top moves from r²SCAN to HSE06, so that charge isn't counted. Whether a charge more positive than +1 is stable isn't known, since that turns on an energy that this method can't give.", "These numbers aren't settled, and are only for information. With the Fermi level at the valence-band top, the formation energy came out at 2.89 eV at a charge of +3 and 1.46 eV at +2. Counted from the valence-band top, the runs put the level (+2/+1) at 0.45 eV.", "By this method, the last hole at a charge of +1 is bound hardly more deeply, if at all, than one that traps itself in the perfect crystal, which gains 1.32 eV with its self-interaction avoided. So it may belong or pass to the host, and that charge may not be stable. This Dy has no valence electron left to give once the defect's charge is −1, so at +1 the further holes are on the host's atoms. Only the nearest neighbours are listed, so longer bonds may be left out. HSE06 often makes so wide a gap too narrow, by a few tenths of an eV or, in the widest, by over 2 eV, so levels may lie further from one edge or both than is given, and one just inside the true gap may be missed. The edges' error also passes into the formation energies of charged states, and of those with a shallow or localised carrier."]}, "run_times": {"this_property": ["Our DFT code, r²SCAN single point (18 atoms, 48 k-points): 13 s on 4 vCPUs (Intel Xeon).", "Our DFT code, HSE06 single point with band energies (18 atoms, 24 k-points, bands at 1 k-point): 39 s on 16 vCPUs (AMD EPYC).", "Our DFT code, r²SCAN single point with band energies (18 atoms, 72 k-points, bands at 4 k-points): 13 s on 4 vCPUs (AMD EPYC).", "Our DFT code, r²SCAN DFPT Γ-point phonons, permittivity and Born charges with their ground state (18 atoms, 48 k-points, further k-points of its own for the field's response): 35 s on 16 vCPUs (AMD EPYC).", "pydefect, finite-size charge corrections, 21 runs: 2 to 4 s each on 4 vCPUs (AMD EPYC), summing to 63 s.", "Its runs, timed or not, include those on the perfect crystal, and any on an element, but not those behind its hull of competing phases."]}}